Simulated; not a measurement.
{"formula": "Ti6Ni16Ge7", "space_group": "Fm-3m", "property": "orbital make-up of the electronic states", "method": {"name": "r²SCAN, with Löwdin's projections of the states", "program": "our DFT code", "known_error": "In our tests on 61 crystals, our DFT code and VASP agreed within 0.05 eV on a centre and 1 point on a share nine times in ten, but another choice of orbitals often changes a share by 10 to 60% of itself, and typically moves a centre by 0.1 eV, or by 0.3 for an early metal's d and 0.7 for a metal's p."}, "notes": ["Our DFT code projects the states on free atoms' orbitals, made orthogonal by Löwdin's method, and our own script averages over energy, so counts and shares are approximate.", "A shell's centre is the mean energy of the middle 80% of its filled states, over all its element's atoms, and its marks are the means around their 10% and 90% points. Its count includes its share of the bonds, so a formally empty shell has one too.", "Energies are from the Fermi level, and states are counted down to −12 eV, or −17 for Ti 3d, Ge 4s and Ge 4p. A shell may have gaps between its marks, so its centre is a mean and needn't be a level. Weight in a distant band can pull a mark far out, and the centre too.", "Densities of states are of both spins, and are converged to about 5%, except beside narrow peaks and in dips. Those at the Fermi level are averaged over about 0.1 eV, so beside a steep edge they take in its tail.", "The rest of the states lies in shells that aren't named, such as most elements' outer s, or in no orbital, as between the atoms. Most metals' empty p shells aren't projected on, so their neighbours' counts and shares take in part of that weight."], "structure": {"cell": {"a": 11.29}, "sites": [["Ti", "24e", 0.2987, 0, 0], ["Ni", "32f", 0.1182, 0.1182, 0.1182], ["Ni", "32f", 0.3344, 0.3344, 0.3344], ["Ge", "4a", 0, 0, 0], ["Ge", "24d", 0, 0.25, 0.25]], "relaxed_in": "r²SCAN", "starting_structure": "a calculated one from the Materials Project"}, "values": {"filled_shells": {"Ti 3d": {"electrons_per_atom": 2.9, "centre_eV": -1.96, "lower_mark_eV": -4.9, "upper_mark_eV": -0.3}, "Ni 3d": {"electrons_per_atom": 8.9, "centre_eV": -2.29, "lower_mark_eV": -4.0, "upper_mark_eV": -0.9}, "Ge 4s": {"electrons_per_atom": 1.4, "centre_eV": -10.22, "lower_mark_eV": -11.5, "upper_mark_eV": -5.7}, "Ge 4p": {"electrons_per_atom": 3.3, "centre_eV": -4.55, "lower_mark_eV": -6.6, "upper_mark_eV": -1.3}}, "states_at_the_fermi_level_per_eV_per_atom": 0.59, "mean_states_per_eV_per_atom_in_ranges_from_the_fermi_level": {"−1.5 to 0 eV": 0.98, "−0.3 to 0 eV": 0.66, "0 to 0.3 eV": 0.6, "0 to 1.5 eV": 0.72}, "shares_at_the_fermi_level_percent": {"Ni 3d": 49, "Ti 3d": 31, "Ge 4p": 12, "Ge 4s": 1, "the rest": 8}, "states_at_the_fermi_level_per_eV_per_atom_of_its_element": {"Ti 3d": 0.88, "Ni 3d": 0.52, "Ge 4s": 0.024, "Ge 4p": 0.28}}, "ground_state": {"method": "r²SCAN", "program": "our DFT code", "energy_above_hull_meV_per_atom": 30, "magnetic_order": "none"}, "notes_on_the_results": {"notes": ["Within 1.5 eV of the Fermi level the density of states, per eV and atom and averaged over about 0.1 eV, is highest (1.95) at the lower end of that range. Within 1.5 eV of the Fermi level it is lowest (0.51) at +0.10 eV."]}, "run_times": {"this_property": ["Our DFT code, r²SCAN single point with density of states (29 atoms, 6×6×6 k-mesh, 10×10×10 k-mesh for the density of states): 49 s on 16 vCPUs (AMD EPYC)."]}}